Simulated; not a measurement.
{"formula": "CuSO4", "space_group": "Pnma", "property": "relaxed structure and ground state", "method": {"name": "r²SCAN", "program": "dft", "in_general": "The crystal is relaxed with density functional theory in a plane-wave PAW code, using r²SCAN, a meta-GGA functional, with spin. DFT starts from a learned potential's guess (PET-MAD or PET-OMat) where that lies near the starting structure, and from the starting structure too where the guess goes far. A few collinear magnetic orders are tried wherever a moment survives, and the relaxation keeps the starting symmetry unless such an order lowers it. All this is at 0 K, for perfectly ordered crystals, without zero-point energy, spin–orbit coupling, a Hubbard U or long-range dispersion forces."}, "values": {"volume_Å3_per_atom": 11.35, "density_g_per_cm3": 3.89, "formation_energy_eV_per_atom": -1.219, "cohesive_energy_eV_per_atom": 4.25, "band_gap_eV": 1.15, "least_direct_gap_eV": 1.28, "magnetic_order": "antiferromagnetic", "net_spin_moment_μB_per_formula_unit": 0.0, "largest_atomic_spin_moment_μB": 0.71}, "structure": {"cell": {"a": 8.385, "b": 6.662, "c": 4.878}, "sites": [["Cu", "4a", 0, 0, 0], ["S", "4c", 0.1837, 0.25, 0.447], ["O", "4c", 0.1305, 0.25, 0.7304], ["O", "4c", 0.3662, 0.25, 0.4332], ["O", "8d", 0.1334, 0.0651, 0.3059]], "relaxed_in": "r²SCAN", "starting_structure": "a measured one from the Crystallography Open Database", "before_relaxation": {"space_group": "Pnma", "cell": {"a": 8.409, "b": 6.709, "c": 4.833}, "sites": [["Cu", "4a", 0, 0, 0], ["S", "4c", 0.1836, 0.25, 0.4498], ["O", "4c", 0.1293, 0.25, 0.7353], ["O", "4c", 0.3646, 0.25, 0.4385], ["O", "8d", 0.1328, 0.0674, 0.3083]]}}, "measured": ["Measured at an unlisted temperature: a = 8.409 Å, b = 6.709 Å and c = 4.833 Å (Wildner and Giester, Mineralogy and Petrology, 1988; COD 9009830). The relaxed volume is 0.1% smaller. In the measured cell, the relaxed fractional coordinates put every atom within 0.03 Å of its measured place."], "notes_on_the_results": {"notes": ["Relaxed CuSO₄: space group Pnma, 24 atoms in the primitive cell, 11.35 Å³ per atom, 3.89 g/cm³", "Neighbours: Cu has 6 O (2 at 1.91, 2 at 2.03 and 2 at 2.39 Å) [CuO₆ octahedron, uneven bonds, angles 77 to 103°]. S has 4 O (1 at 1.45, 2 at 1.47 and 1 at 1.53 Å). O1 has 1 S at 1.45 Å and 2 Cu at 2.39 Å. O2 has 1 S at 1.53 Å and 2 Cu at 2.03 Å. O3 has 1 S at 1.47 Å and 1 Cu at 1.91 Å (S–O–Cu 136°). The shortest Cu–Cu distance is 3.33 Å.", "Formation energy: −1.219 eV per atom, from fcc Cu (space group Fm-3m), orthorhombic S₈ (space group Fddd) and O₂ molecules.", "Cohesive energy: 4.25 eV per atom, from free atoms. The elements' own are Cu 3.89, S 2.95, O 2.84. The calculated values leave out spin–orbit coupling, which hardly changes the cohesive energy of this crystal. That estimate has only the changes in the elements' own cohesive energies.", "Magnetism: antiferromagnetic, with no net moment. Spins are opposed in all of the Cu–Cu pairs at 3.33 Å. The spins form alternating (010) layers, 3.3 Å apart. The moments within atomic spheres, whose radii are about 0.4 of each atom's shortest bond and so grow with it, are Cu ±0.71, O3 ±0.03 μB.", "This is the lowest state found from 16 collinear starts. On the structure relaxed from parallel spins, rougher runs with fewer k-points give the states these energies in meV per Cu, by the share of Cu–Cu pairs that are opposed: this order (all at 3.32 Å and none at 4.86 Å), −13.7; all at 3.32 Å and 2/3 at 4.86 Å, −12.2; half at 3.32 Å and 2/3 at 4.86 Å, −11.0; all at 3.32 Å and 1/3 at 4.86 Å, −10.0; parallel, 0. With each relaxed and with the full k-points, this state lies 14.6 meV per Cu below parallel spins. The list leaves out further states, from −8.5 up.", "Band gap (r²SCAN): 1.15 eV, indirect, from a point near k = (0, 0, 0.43) to the zone-boundary point k = (0, 0.5, 0). The least direct gap is 1.28 eV, at a point near k = (0.16, 0.18, 0). Here k is in the reciprocal axes of the conventional cell."]}, "run_times": {"this_calculation": ["r²SCAN single point, 7 runs (24 atoms): from 9 s (54 k-points, light settings) to 40 s (48 k-points, spin-polarised, light settings) on 4 vCPUs (AMD EPYC), summing to 3.4 min.", "r²SCAN single point, 17 runs (spin-polarised): from 7 s (24 atoms, 54 k-points, light settings) to 46 s (24 atoms, 144 k-points) on 16 vCPUs, summing to 6.4 min.", "r²SCAN relaxation, 2 runs (24 atoms, spin-polarised): 70 s (36 k-points, 7 steps) and 2.6 min (72 k-points, 9 steps) on 16 vCPUs (Intel Xeon).", "r²SCAN single point with band energies, 3 runs (24 atoms, 144 k-points, spin-polarised): from 35 s (bands at 9 k-points) to 75 s (bands at 96 k-points) on 16 vCPUs (Intel Xeon), summing to 2.6 min.", "Together these used 3.6 vCPU-hours."]}}